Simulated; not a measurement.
{"formula": "ZrV2Ni4As4", "space_group": "Pm", "property": "electric field gradients and quadrupole couplings", "method": {"name": "r²SCAN", "program": "our DFT code", "known_error": "In our tests on 74 crystals, none a known magnet or with a U, 83 quadrupole couplings lay typically 10% from the measured ones, but small ones can be far off, and in four salts with nearly degenerate d orbitals Fe's Mössbauer splittings were mostly 1.6 to 3 times too large."}, "notes": ["The gradients are for atoms at rest. Vzz is the tensor's principal value of largest size. A coupling is the size of eQVzz/h, for the isotope's tabulated quadrupole moment Q (Stone, IAEA, INDC(NDS)-0833, 2021). A site's number counts its element's sites in the structure's order.", "The gradient at Ni1, Ni2, Ni3 and Ni4 is less sure than the known error says. In our repeats of gradients over 0.3 × 10²¹ V/m² that passed our other checks, our DFT code's and VASP's sizes differed by over a quarter at 17 of 48 sites of Ni and 12 of 44 of Ir, against 4% of all others.", "The gradients are those of the magnetic state, whose order, uneven filling of the orbitals or slight distortion can give a site a gradient or an asymmetry that the structure's symmetry forbids. Where it makes a site's atoms differ, the largest is given. An NQR line leaves out the hyperfine field of that order, which would split it.", "The remaining notes are on the crystal's structure and ground state.", "r²SCAN can give a metal moments that are too large, or that the real one lacks, and can choose the wrong order."], "caution": "Some of these results are doubtful; see the notes after them.", "structure": {"cell": {"a": 6.119, "b": 3.757, "c": 7.039, "beta": 90.28}, "sites": [["Zr", "1a", 0, 0, 0], ["V", "1b", 0.0625, 0.5, 0.3719], ["V", "1b", 0.5441, 0.5, 0.4982], ["Ni", "1a", 0.3717, 0, 0.2508], ["Ni", "1a", 0.8849, 0, 0.6256], ["Ni", "1b", 0.1558, 0.5, 0.7405], ["Ni", "1b", 0.6804, 0.5, 0.1257], ["As", "1a", 0.2741, 0, 0.5772], ["As", "1a", 0.7577, 0, 0.3184], ["As", "1b", 0.3083, 0.5, 0.0625], ["As", "1b", 0.7537, 0.5, 0.7968]], "relaxed_in": "r²SCAN", "starting_structure": "a calculated one from the Open Quantum Materials Database"}, "values": {"sites": {"Zr": {"Vzz_1e21_V_per_m2": -4.98, "asymmetry": 0.85, "isotope": "91Zr", "quadrupole_coupling_size_MHz": 21.2, "highest_NQR_line_MHz": 5.74}, "V1": {"Vzz_1e21_V_per_m2": -2.17, "asymmetry": 0.55, "isotope": "51V", "quadrupole_coupling_size_MHz": 2.73, "highest_NQR_line_MHz": 0.566}, "V2": {"Vzz_1e21_V_per_m2": 2.69, "asymmetry": 0.79, "isotope": "51V", "quadrupole_coupling_size_MHz": 3.38, "highest_NQR_line_MHz": 0.675}, "Ni1": {"Vzz_1e21_V_per_m2": 2.26, "asymmetry": 0.19, "isotope": "61Ni", "quadrupole_coupling_size_MHz": 8.84, "highest_NQR_line_MHz": 4.45}, "Ni2": {"Vzz_1e21_V_per_m2": 1.99, "asymmetry": 0.84, "isotope": "61Ni", "quadrupole_coupling_size_MHz": 7.8, "highest_NQR_line_MHz": 4.34}, "Ni3": {"Vzz_1e21_V_per_m2": 1.6, "asymmetry": 0.06, "isotope": "61Ni", "quadrupole_coupling_size_MHz": 6.29, "highest_NQR_line_MHz": 3.15}, "Ni4": {"Vzz_1e21_V_per_m2": 1.56, "asymmetry": 0.17, "isotope": "61Ni", "quadrupole_coupling_size_MHz": 6.1, "highest_NQR_line_MHz": 3.07}, "As1": {"Vzz_1e21_V_per_m2": 6.28, "asymmetry": 0.99, "isotope": "75As", "quadrupole_coupling_size_MHz": 47.3, "highest_NQR_line_MHz": 27.3}, "As2": {"Vzz_1e21_V_per_m2": -5.26, "asymmetry": 0.13, "Vzz_axis": "at 45° to its shortest bond (to Ni)", "isotope": "75As", "quadrupole_coupling_size_MHz": 39.5, "highest_NQR_line_MHz": 19.8}, "As3": {"Vzz_1e21_V_per_m2": 6.07, "asymmetry": 0.12, "Vzz_axis": "at 86° to its shortest bond (to Ni)", "isotope": "75As", "quadrupole_coupling_size_MHz": 45.7, "highest_NQR_line_MHz": 22.9}, "As4": {"Vzz_1e21_V_per_m2": 12.0, "asymmetry": 0.81, "Vzz_axis": "at 49° to its shortest bond (to Ni)", "isotope": "75As", "quadrupole_coupling_size_MHz": 90.0, "highest_NQR_line_MHz": 49.6}}}, "ground_state": {"method": "r²SCAN", "program": "our DFT code", "energy_above_hull_meV_per_atom": 20, "magnetic_order": "antiferromagnetic"}, "notes_on_the_results": {"notes": ["By Löwdin's projections, As1's p orbital along the axis of Vzz holds 1.27 electrons, and the two across it 1.33 each on average; As3's p orbital along the axis of Vzz holds 1.28 electrons, and the two across it 1.32 each on average; As4's p orbital along the axis of Vzz holds 1.20 electrons, and the two across it 1.32 each on average. These counts move charge from anions to cations, so they compare only between sites with like neighbours, and to about 0.03 electron. In our tests an imbalance of under 0.2 electron followed the gradient poorly.", "At Zr, V1, V2, Ni1, Ni2, Ni3 and Ni4, a coarser mesh of k-points may change the gradient by up to a quarter, or by 0.04 × 10²¹ V/m² where it is small.", "Where the asymmetry is near 1, Vzz's sign and axis say little."]}, "run_times": {"this_property": ["Our DFT code, r²SCAN single point with electric field gradients, 2 runs (22 atoms, spin-polarised): 2.5 min (288 k-points) and 5.4 min (672 k-points) on 16 vCPUs (AMD EPYC).", "Our DFT code, r²SCAN single point (22 atoms, 288 k-points, spin-polarised): 3.1 min on 16 vCPUs (AMD EPYC).", "Together these used 2.9 vCPU-hours."]}}